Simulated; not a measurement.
{"formula": "Ti3Pt4", "space_group": "R-3", "property": "electric field gradients and quadrupole couplings", "method": {"name": "r²SCAN", "program": "dft", "known_error": "These runs use's own PAW data, which differ from the ground state's."}, "notes": ["The gradients are for atoms at rest. Vzz is the tensor's principal value of largest size. A coupling is the size of eQVzz/h, for the isotope's tabulated quadrupole moment Q (Stone, IAEA, INDC(NDS)-0833, 2021). A site's number counts its element's sites in the structure's order.", "Spin–orbit coupling is left out, which can move the gradients at and beside Pt. In our tests it moved some heavy elements' by next to nothing, and Bi's in Bi₂Se₃ by over half."], "caution": "Some of these results are doubtful; see the notes after them.", "structure": {"cell": {"a": 11.871, "c": 5.403}, "sites": [["Ti", "18f", 0.0455, 0.2212, 0.2162], ["Pt", "3a", 0, 0, 0], ["Pt", "3b", 0, 0, 0.5], ["Pt", "18f", 0.0528, 0.2647, 0.7014]], "relaxed_in": "r²SCAN", "starting_structure": "a calculated one from the Alexandria database"}, "values": {"sites": {"Ti": {"Vzz_1e21_V_per_m2": -2.13, "asymmetry": 0.23, "isotope": "49Ti", "quadrupole_coupling_size_MHz": 12.7, "highest_NQR_line_MHz": 2.71}, "Pt1": {"Vzz_1e21_V_per_m2": -28.6, "asymmetry": 0.0, "Vzz_axis": "along c (towards a neighbouring Pt)"}, "Pt2": {"Vzz_1e21_V_per_m2": -24.4, "asymmetry": 0.0, "Vzz_axis": "along c (towards a neighbouring Pt)"}, "Pt3": {"Vzz_1e21_V_per_m2": 15.5, "asymmetry": 0.41, "Vzz_axis": "towards a neighbouring Ti"}}}, "ground_state": {"method": "r²SCAN", "program": "dft", "energy_above_hull_meV_per_atom": 56, "magnetic_order": "none"}, "notes_on_the_results": {"notes": ["By Löwdin's projections in the DFT code, Pt1's d orbitals hold 8.98 electrons, and dxy + dx²−y² − (dxz + dyz)/2 − dz² is +0.05, with z along the axis of Vzz; Pt2's d orbitals hold 9.02 electrons, and dxy + dx²−y² − (dxz + dyz)/2 − dz² is +0.05, with z along the axis of Vzz; Pt3's d orbitals hold 8.93 electrons, and dxy + dx²−y² − (dxz + dyz)/2 − dz² is +0.01, with z along the axis of Vzz. These counts move charge from anions to cations, so they compare only between sites with like neighbours, and to about 0.03 electron. A positive imbalance makes Vzz more positive, but uneven p orbitals, which aren't counted, often outweigh it.", "The gradient at Pt1, Pt2 and Pt3 is what is left of large parts that cancel.", "At Ti, a coarser mesh of k-points may change the gradient by up to a quarter, or by 0.04 × 10²¹ V/m² where it is small.", "We haven't compared a gradient at Pt1, Pt2 and Pt3 with measurement, so the known error doesn't cover it."]}, "run_times": {"this_property": ["r²SCAN single point with electric field gradients (14 atoms, 1,080 k-points): 20 s on 16 vCPUs (AMD EPYC).", "r²SCAN single point with electric field gradients on a coarser k-mesh as a check (14 atoms, 490 k-points): 47 s on 4 vCPUs (Intel Xeon).", "r²SCAN single point (14 atoms, 490 k-points): 28 s on 16 vCPUs (Intel Xeon).", "Together these used 16 vCPU-minutes."]}}